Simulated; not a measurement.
{"formula": "Ba2Pd", "space_group": "R3m", "property": "plasma frequency and Fermi velocity", "method": {"name": "r²SCAN+rVV10", "program": "The DFT code and BoltzTraP2 26.3.1", "known_error": "In our tests on 28 metals, its plasma frequencies missed the measured ones by 13% in the median and were mostly too high, most of all in the magnets Fe and FeSn, at 1.7 and 2.6 times the measured."}, "notes": ["BoltzTraP2 interpolated the bands from 352 irreducible k-points. The sums over the Fermi surface are at 300 K, without spin–orbit coupling. The plasma frequency is Drude's, unscreened. All electrons are taken to have one mean free path λ, which isn't calculated. Correlations that make electrons heavier are left out."], "caution": "The crystal's structure or ground state is in some doubt; see the notes after the results.", "values": {"plasma_frequency_eV": 2.11, "rms_fermi_velocity_1e5_m_per_s": 4.22, "resistivity_times_mean_free_path_1e-16_ohm_m2": 47.8, "lowest_plasma_frequency_eV": 2.1, "highest_plasma_frequency_eV": 2.12, "resistivity_times_mean_free_path_along_best_axis_1e-16_ohm_m2": 45.1, "resistivity_times_mean_free_path_along_worst_axis_1e-16_ohm_m2": 49.3}, "structure": {"cell": {"a": 4.567, "c": 89.435}, "sites": [["Ba", "3a", 0, 0, 0], ["Ba", "3a", 0, 0, 0.0832], ["Ba", "3a", 0, 0, 0.1665], ["Ba", "3a", 0, 0, 0.25], ["Ba", "3a", 0, 0, 0.3781], ["Ba", "3a", 0, 0, 0.5449], ["Ba", "3a", 0, 0, 0.6283], ["Ba", "3a", 0, 0, 0.7947], ["Pd", "3a", 0, 0, 0.3142], ["Pd", "3a", 0, 0, 0.4807], ["Pd", "3a", 0, 0, 0.7307], ["Pd", "3a", 0, 0, 0.8975]], "relaxed_in": "r²SCAN+rVV10", "starting_structure": "a calculated one from the Open Quantum Materials Database"}, "ground_state": {"method": "r²SCAN+rVV10", "program": "dft", "energy_above_hull_meV_per_atom": 0, "magnetic_order": "none"}, "notes_on_the_results": {"notes": ["The plasma frequency is 2.10 eV in the ab plane and 2.12 along c, with a root mean square of 2.11. On their own k-mesh, these sums have 0.43 states per eV and atom at the Fermi level.", "The resistivity times λ is 49.3 × 10⁻¹⁶ Ω m² in the ab plane and 45.1 along c, with a harmonic mean of 47.8.", "The remaining notes are on the crystal's structure and ground state.", "Only estimates put some other structures of this formula higher, so one may still be lower. They rest partly on a stored DFT result in the DFT code's r²SCAN, shifted by a fit to the scale of the DFT code's r²SCAN+rVV10, and partly on structures that a learned potential relaxed, and DFT didn't."]}, "run_times": {"this_property": ["r²SCAN+rVV10 single point with band energies, 7 runs (12 atoms, 100 k-points): from 10 s (bands at 21 k-points) to 2.6 min (bands at 320 k-points) on 16 vCPUs, summing to 6.3 min.", "BoltzTraP2, band interpolation and Boltzmann transport, 4 runs (12 atoms, 8 bands): from 2 s (21 irreducible k-points) to 3 s (352 irreducible k-points) on 4 vCPUs (Intel Xeon), summing to 10 s.", "Together these used 1.7 vCPU-hours."]}}